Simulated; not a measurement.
{"formula": "CsUOsO6", "space_group": "Imma", "property": "effective masses", "method": {"name": "r²SCAN without spin–orbit coupling or phonons, as the bare bands' conductivity masses, averaged over each edge's carriers at 300 K", "program": "The DFT code and BoltzTraP2 26.3.1", "known_error": "We have no test on magnets or on f bands, whose masses depend strongly on the functional."}, "notes": ["A carrier's mass is the harmonic mean over directions.", "The distance to the next band is the least at one k-point, among the states within 0.1 eV of the edge.", "The moments are held in their order, which a real crystal may have lost at 300 K. Another order, even of nearly the same energy, can halve or double a heavy mass.", "In reality an actinide's 5f bands are much changed by spin–orbit coupling and by correlation, which are left out, so the figures for any edge that is made of them are only a rough guide.", "Coordinates of k are in the reciprocal axes of the conventional cell.", "The remaining notes are on the crystal's structure and ground state.", "The ground state's two gaps alone don't show whether spin–orbit coupling has inverted the bands.", "With spin–orbit coupling a gap in r²SCAN is usually too narrow, unless the bands are inverted, so it needn't be nearer the real one than the gap without.", "The magnetic orders were compared without spin–orbit coupling, which is strong on Os, and can change which is lowest.", "r²SCAN can choose the wrong magnetic order, or give one to a crystal that really has none."], "caution": "Some of these results are doubtful; see the notes after them.", "values": {"electron_mass_mₑ": 2.8, "electron_masses_by_direction_mₑ": {"along c": 1.7, "along a": 3.2, "along b": 6.1}, "electron_density_of_states_mass_mₑ": 4.5, "effective_density_of_conduction_states_at_300_K_per_cm3": 2.4e+20, "conduction_bottom_at": "zone-boundary point k = (0, 0, 1)", "distance_to_the_next_conduction_band_of_its_spin_eV": 0.13, "hole_mass_mₑ": 1.0, "hole_masses_by_direction_mₑ": {"along a": 0.39, "along c": 5.0, "along b": 9.0}, "hole_density_of_states_mass_mₑ": 4.7, "effective_density_of_valence_states_at_300_K_per_cm3": 2.5e+20, "valence_top_at": "near k = (0.44, 0, 0.16)", "distance_to_the_next_valence_band_of_its_spin_eV": 0.04}, "structure": {"cell": {"a": 7.297, "b": 7.845, "c": 10.603}, "sites": [["Cs", "4e", 0, 0.25, 0.6087], ["U", "4a", 0, 0, 0], ["Os", "4c", 0.25, 0.25, 0.25], ["O", "4e", 0, 0.25, 0.2936], ["O", "4e", 0, 0.25, 0.9235], ["O", "16j", 0.2037, 0.0741, 0.1237]], "relaxed_in": "r²SCAN", "starting_structure": "a calculated one from the Alexandria database"}, "ground_state": {"method": "r²SCAN", "program": "dft", "energy_above_hull_meV_per_atom": 0, "magnetic_order": "antiferromagnetic"}, "notes_on_the_results": {"notes": ["The valence band comes within 0.02 eV of its top at a point near k = (0.44, 0, 0.17) too.", "The gap of these bands, 0.55 eV, is well under HSE06's, 1.66, but HSE06 can overstate the gaps of such compounds, so either may be the nearer.", "The real crystal may be a metal, without these band edges.", "The remaining notes are on the crystal's structure and ground state.", "Without a U, the gap in r²SCAN of a compound with moments on an open d shell can be several times too narrow."]}, "run_times": {"this_property": ["r²SCAN single point with band energies, 7 runs (18 atoms, 5×5×5 k-mesh, spin-polarised): from 17 s (bands at 1 k-point) to 98 s (bands at 263 k-points) on 16 vCPUs, summing to 6.0 min.", "BoltzTraP2, band interpolation and Boltzmann transport (18 atoms, 16 bands, 777 irreducible k-points): 31 s on 4 vCPUs (AMD EPYC).", "Together these used 98 vCPU-minutes."]}}